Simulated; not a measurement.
{"formula": "BiScTe3", "space_group": "R3m", "property": "quasiparticle band gap", "method": {"name": "G₀W₀ from r²SCAN, without phonons or spin–orbit coupling", "program": "dft", "known_error": "In our tests on nine simple compounds of Tl, Pb or Bi, G₀W₀ from r²SCAN was 0.7 eV too wide on average without spin–orbit coupling."}, "notes": ["Spin–orbit coupling on Bi and Te can narrow the gap by tenths of an eV or more where their p or d states form a band edge, above all a degenerate one.", "The DFT code gives the quasiparticle levels, and our own scripts extrapolate them in plane waves and k-points and interpolate them onto a denser mesh of k-points.", "Coordinates of k are in the reciprocal axes of the conventional cell."], "values": {"band_gap_eV": 1.45, "gap_type": "direct, or nearly so", "valence_top_at": "near k = (0.03, 0, 1.48)", "conduction_bottom_at": "near k = (0.03, 0, 1.48)", "least_direct_gap_eV": 1.45, "numerical_error_eV": 0.06, "quasiparticle_weight_at_valence_top": 0.76, "quasiparticle_weight_at_conduction_bottom": 0.74, "gap_between_the_same_states_in_r²SCAN_eV": 1.02, "gap_between_the_same_states_with_bare_exchange_eV": 6.1, "band_gap_with_spin_orbit_eV": null}, "structure": {"cell": {"a": 4.248, "c": 30.965}, "sites": [["Bi", "3a", 0, 0, 0], ["Sc", "3a", 0, 0, 0.2038], ["Te", "3a", 0, 0, 0.3895], ["Te", "3a", 0, 0, 0.5946], ["Te", "3a", 0, 0, 0.8221]], "relaxed_in": "r²SCAN+rVV10", "starting_structure": "a calculated one, made by putting other elements into a structure from the Materials Project or the Crystallography Open Database and relaxing it with the learned potential PET-OMat"}, "ground_state": {"method": "r²SCAN+rVV10", "program": "dft", "energy_above_hull_meV_per_atom": 23, "band_gap_eV": 1.0, "band_gap_with_spin_orbit_eV": 0.0, "magnetic_order": "none"}, "notes_on_the_results": {"notes": ["G₀W₀ starts from r²SCAN without rVV10, whose gap on this structure is 1.02 eV.", "Other k-points, in another valley or along a flat band, lie so near an edge in energy that whether the gap is direct is too close to tell. Taken at face value, the conduction band is 0.01 eV higher at the zone-boundary point k = (0, 0.5, 1) than at a point near k = (0.03, 0, 1.48).", "In r²SCAN+rVV10 the conduction-band bottom is at the zone-boundary point k = (0, 0.5, 1), where G₀W₀'s band is too near its own bottom to tell which is lower.", "On 100 k-points, with the screening and the empty bands cut off at 100 eV, G₀W₀'s gap is an unconverged 1.43 eV. Extrapolating the mesh, from 50 and 100 points, changes that by −0.02 eV. Extrapolating the basis, by runs with harder PAW files and cutoffs of up to 260 eV on a coarser mesh, and by a remainder that is fitted to higher cutoffs in small cells, changes it by +0.04 eV. The numerical error is about ±0.06 eV, mostly from the basis.", "The gap with spin–orbit coupling isn't given as a value. The coupling leaves r²SCAN with little or no gap. Adding its shifts all the same would leave 0.23 eV, which may be far out."]}, "run_times": {"this_property": ["G₀W₀@r²SCAN quasiparticle energies with their ground state, 5 runs (5 atoms): from 5 s (4 k-points, 435 bands, 105 eV screening cutoff) to 48 s (50 k-points, 403 bands, 100 eV screening cutoff) on 4 vCPUs, summing to 96 s.", "G₀W₀@r²SCAN quasiparticle energies with their ground state (5 atoms, 100 k-points, 403 bands, 100 eV screening cutoff): 22 s on 16 vCPUs (AMD EPYC).", "r²SCAN+rVV10 single point with band energies, 2 runs (5 atoms, 64 k-points): 5 s (bands at 3 k-points) and 6 s (bands at 16 k-points) on 4 vCPUs (AMD EPYC).", "r²SCAN single point, 2 runs (5 atoms): 5 s (64 k-points) and 17 s (338 k-points) on 4 vCPUs (Intel Xeon).", "r²SCAN single point with band energies, 4 runs (5 atoms, 64 k-points): from 5 s (bands at 19 k-points) to 8 s (bands at 49 k-points) on 4 vCPUs, summing to 26 s.", "r²SCAN+SOC single point with band energies (5 atoms, 64 k-points, with a search for the band edges over many further k-points): 21 s on 16 vCPUs (AMD EPYC).", "r²SCAN single point with band energies (5 atoms, 64 k-points, bands at 3 k-points): 7 s on 4 vCPUs (Intel Xeon).", "Together these used 22 vCPU-minutes."]}}